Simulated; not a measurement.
{"formula": "Tl3Cd2MnF9", "space_group": "P-3m1", "property": "orbital make-up of the electronic states", "method": {"name": "r²SCAN+U (U = 1.7 eV on Mn), with Löwdin's projections of the states", "program": "our DFT code", "known_error": "In our tests on eleven compounds of Cr to Ni, VASP's U, which acts on other orbitals than our DFT code's, gave the d states 1 to 9 points more of the valence edge, in one made the lowest empty state another band's, and moved the d states' centre up by up to 0.4 eV and the anion's p down by up to 0.6 in the five where those were compared, while another choice of orbitals often changes a share by 10 to 60% of itself."}, "notes": ["Our DFT code projects the states on free atoms' orbitals, made orthogonal by Löwdin's method, and our own script averages over energy, so counts and shares are approximate.", "A shell's centre is the mean energy of the middle 80% of its filled states, over all its element's atoms, and its marks are the means around their 10% and 90% points. Its count includes its share of the bonds, so a formally empty shell has one too.", "What a shell has below the lowest energy that is counted, as in the 2s bands of N, O and F, is left out, so its count can be short.", "In our tests against measurement (in arXiv:1505.05245 and arXiv:2007.11150), r²SCAN put the d states of Zn and Cd 1.6 to 3.2 eV too high.", "Energies are from the valence-band top, and states are counted down to −12 eV, or −17 for Tl 6s and Cd 4d. A shell may have gaps between its marks, so its centre is a mean and needn't be a level. Weight in a distant band can pull a mark far out, and the centre too.", "The U lowers the filled states of the shell that it acts on and raises the empty ones, so these figures depend on its size.", "The shares of the highest filled and the lowest empty state are means over any states that are degenerate with them. Those within 0.3 eV can differ, since a flatter band nearby can outweigh that state.", "The rest of the states lies in shells that aren't named, such as most elements' outer s, or in no orbital, as between the atoms. Most metals' empty p shells aren't projected on, so their neighbours' counts and shares take in part of that weight.", "These states are calculated without spin–orbit coupling, which would split Tl 6p.", "The remaining notes are on the crystal's structure and ground state.", "In our tests on five chlorides and bromides, the gap in r²SCAN with a U was up to 1.5 eV too narrow. We have tested no fluoride, whose gap may be several eV too narrow.", "With spin–orbit coupling a gap in r²SCAN+U is usually too narrow, so it needn't be nearer the real one than the gap without.", "r²SCAN+U can choose the wrong magnetic order, or give one to a crystal that really has none."], "caution": "The crystal's structure or ground state is in some doubt; see the notes after the results.", "values": {"filled_shells": {"Tl 6s": {"electrons_per_atom": 1.9, "centre_eV": -3.82, "lower_mark_eV": -5.7, "upper_mark_eV": -2.2}, "Tl 6p": {"electrons_per_atom": 0.4, "centre_eV": -4.43, "lower_mark_eV": -6.1, "upper_mark_eV": -3.2}, "Cd 4d": {"electrons_per_atom": 9.9, "centre_eV": -7.1, "lower_mark_eV": -7.9, "upper_mark_eV": -4.2}, "Mn 3d": {"electrons_per_atom": 5.1, "centre_eV": -1.79, "lower_mark_eV": -5.1, "upper_mark_eV": -0.2}, "F 2p": {"electrons_per_atom": 5.7, "centre_eV": -4.11, "lower_mark_eV": -6.2, "upper_mark_eV": -2.8}}, "shares_within_0.3_eV_of_the_valence_band_top_percent": {"Mn 3d": 67, "F 2p": 27, "Cd 4d": 2, "the rest": 3}, "shares_within_0.3_eV_of_the_conduction_band_bottom_percent": {"Tl 6p": 67, "F 2p": 10, "Mn 3d": 2, "Tl 6s": 1, "the rest": 20}, "shares_of_the_highest_filled_state_percent": {"Mn 3d": 64, "F 2p": 32, "Cd 4d": 3, "the rest": 2}, "shares_of_the_lowest_empty_state_percent": {"Tl 6p": 68, "F 2p": 9, "Mn 3d": 2, "the rest": 19}}, "structure": {"cell": {"a": 6.153, "c": 7.534}, "sites": [["Tl", "1a", 0, 0, 0], ["Tl", "2d", "1/3", "2/3", 0.3301], ["Cd", "2d", "1/3", "2/3", 0.8254], ["Mn", "1b", 0, 0, 0.5], ["F", "3e", 0.5, 0, 0], ["F", "6i", 0.1615, 0.8385, 0.6605]], "relaxed_in": "r²SCAN+U (U = 1.7 eV on Mn)", "starting_structure": "a calculated one from the Alexandria database"}, "ground_state": {"method": "r²SCAN+U", "program": "our DFT code", "energy_above_hull_meV_per_atom": 3, "magnetic_order": "antiferromagnetic"}, "notes_on_the_results": {"notes": ["The remaining notes are on the crystal's structure and ground state.", "The ground state's band edges weren't searched for again with spin–orbit coupling, so its gap with that may be too wide."]}, "run_times": {"this_property": ["Our DFT code, r²SCAN+U single point with density of states (30 atoms, 5×5×5 k-mesh, 11×11×11 k-mesh for the density of states, spin-polarised): 6.6 min on 16 vCPUs (Intel Xeon)."]}}